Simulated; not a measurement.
{"formula": "CaLaAgF6", "space_group": "P3", "property": "refractive index and optical absorption", "method": {"name": "r²SCAN by independent particles, moved to HSE06's gap, without excitons, local fields, phonons or spin–orbit coupling", "program": "dft", "known_error": "In our tests on 54 crystals with direct gaps over 1.2 eV, it missed the refractive index measured below the gap by 3% on average, while Abbe numbers were about a quarter too high, and absorption near the edge was often only half the measured."}, "notes": ["r²SCAN misplaces the f levels of La, so the transitions from or to them are unreliable.", "The onsets rest on HSE06's gap, which is too narrow in such halides, and leave out excitons, which lower a real edge and so take back part of that error. In our tests on five, that gap lay from 1.5 eV under the measured edge of absorption to 0.3 above it.", "The remaining notes are on the crystal's structure and ground state.", "r²SCAN puts Cu's and Ag's filled d levels too high, so such a compound's gap is typically 1 to 2 eV too narrow, and can close."], "caution": "Some of these results are doubtful; see the notes after them.", "values": {"refractive_index_at_long_wavelengths": 1.61, "electronic_permittivity": 2.59, "refractive_index_at_589_nm": 1.62, "refractive_index_at_589_nm_by_polarisation": {"across c": 1.62, "along c": 1.63}, "birefringence_at_long_wavelengths": 0.01, "birefringence_at_589_nm": 0.011, "abbe_number": 74, "onset_of_direct_absorption_at_1_per_μm_eV": 6.74, "onset_above_band_gap_eV": 1.24, "onset_of_direct_absorption_at_10_per_μm_eV": 7.06, "direct_absorption_at_589_nm_per_μm": 0, "efficiency_of_an_ideal_solar_cell_0.5_μm_thick_by_direct_absorption_percent": 0.0}, "structure": {"cell": {"a": 6.218, "c": 3.694}, "sites": [["Ag", "1a", 0, 0, 0], ["Ca", "1b", "1/3", "2/3", 0.398], ["La", "1c", "2/3", "1/3", 0.8902], ["F", "3d", 0.0885, 0.6808, 0.8964], ["F", "3d", 0.3902, 0.0828, 0.3924]], "relaxed_in": "r²SCAN", "starting_structure": "a calculated one, made by putting other elements into a structure from the Materials Project or the Crystallography Open Database and relaxing it with the learned potential PET-OMat"}, "ground_state": {"method": "r²SCAN", "program": "dft", "energy_above_hull_meV_per_atom": 15, "magnetic_order": "none"}, "notes_on_the_results": {"notes": ["Every transition is moved up by 1.53 eV, which makes the least direct gap 5.65 eV, as in HSE06. The band gap in HSE06 is 5.51 eV, and without phonons nothing is absorbed between the two.", "The transition across r²SCAN's least direct gap, at Γ, is weak: its Kane energy 2|p|²/m is 0.04 eV, as a mean over polarisations (0.06 across c and 0.00 along c). That is summed over the 2 transitions within about 0.03 eV of the lowest. The first transition at that point whose mean Kane energy is 1 eV or more lies 2.12 eV higher.", "Direct absorption that is under 1 per μm, but can still matter in a thick piece, begins at the least direct gap of 5.65 eV.", "Some polarisation reaches 1 per μm at 6.33 eV, and at 6.87 eV all of them do, a spread of 0.54 eV. By axis, it is first reached at 6.33 eV across c and 6.72 eV along c. In between, the strongest absorption falls back to 0.95 per μm, at 6.71 eV.", "Up to 13 eV, the mean ε₂, smoothed, has peaks of 0.58 at 7.2 eV, 0.62 at 7.8 eV, 2.2 at 9.5 eV and 4.2 at 12.6 eV.", "Spin–orbit coupling, which is left out, narrows the least direct gap by 0.15 eV, and may move the onsets by as much."]}, "run_times": {"this_property": ["HSE06 single point with band energies (9 atoms, 36 k-points, bands at 2 k-points): 15 s on 16 vCPUs (AMD EPYC).", "r²SCAN single point with independent-particle optics, 2 runs (9 atoms, 162 k-points): 17 s (1 k-point for the optics, 34 empty bands) and 2.0 min (45 empty bands) on 4 vCPUs (AMD EPYC).", "Together these used 13 vCPU-minutes."]}}